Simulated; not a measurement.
{"formula": "AlSnSbO6", "space_group": "P-31c", "property": "effective masses", "method": {"name": "r²SCAN without spin–orbit coupling or phonons, as the bare bands' conductivity masses, averaged over each edge's carriers at 300 K", "program": "The DFT code and BoltzTraP2 26.3.1", "known_error": "We have no test on bands as narrow as its holes', whose masses depend strongly on the functional, and whose real carriers often hop as small polarons, while in our tests the electrons' masses of 12 semiconductors were 8% off HSE06's."}, "notes": ["A carrier's mass is the harmonic mean over directions.", "The distance to the next band is the least at one k-point, among the states within 0.1 eV of the edge.", "Coordinates of k are in the reciprocal axes of the conventional cell.", "The remaining notes are on the crystal's structure and ground state.", "The gap in r²SCAN is typically 20 to 30% too narrow, by our tests."], "caution": "Some of these results are doubtful; see the notes after them.", "values": {"electron_mass_mₑ": 0.28, "electron_masses_by_direction_mₑ": {"in the ab plane": 0.27, "along c": 0.28}, "electron_density_of_states_mass_mₑ": 0.27, "effective_density_of_conduction_states_at_300_K_per_cm3": 3.5e+18, "conduction_bottom_at": "Γ", "distance_to_the_next_conduction_band_eV": 2.42, "hole_mass_mₑ": 5.2, "hole_masses_by_direction_mₑ": {"in the ab plane": 18, "along c": 2.2}, "hole_density_of_states_mass_mₑ": 16, "effective_density_of_valence_states_at_300_K_per_cm3": 1.6e+21, "valence_top_at": "near k = (0.2, 0, 0)", "distance_to_the_next_valence_band_eV": 0.0}, "structure": {"cell": {"a": 4.997, "c": 8.867}, "sites": [["Al", "2c", "1/3", "2/3", 0.25], ["Sn", "2b", 0, 0, 0], ["Sb", "2d", "2/3", "1/3", 0.25], ["O", "12i", 0.0113, 0.3521, 0.1323]], "relaxed_in": "r²SCAN", "starting_structure": "a calculated one from the Alexandria database"}, "ground_state": {"method": "r²SCAN", "program": "dft", "energy_above_hull_meV_per_atom": 42, "magnetic_order": "none"}, "notes_on_the_results": {"notes": ["A check of the slopes at some points suggests that the interpolation makes the holes about 8% too heavy."]}, "run_times": {"this_property": ["r²SCAN single point with band energies, 3 runs (18 atoms, 75 k-points): from 10 s (bands at 1 k-point) to 17 s (bands at 44 k-points) on 4 vCPUs (AMD EPYC), summing to 42 s.", "r²SCAN single point with band energies, 4 runs (18 atoms, 75 k-points): from 11 s (bands at 261 k-points) to 23 s (bands at 320 k-points) on 16 vCPUs (AMD EPYC), summing to 59 s.", "BoltzTraP2, band interpolation and Boltzmann transport (18 atoms, 6 bands, 568 irreducible k-points): 39 s on 4 vCPUs (AMD EPYC).", "Together these used 21 vCPU-minutes."]}}